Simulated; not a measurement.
{"title": "Electromigration barriers: the Al adatom on Al(331)", "crystal": {"formula": "Al", "structure": "fcc", "space group": "Fm-3m (225)", "r²SCAN conventional cell's edges in Å, and its angles": [3.995, 3.995, 3.995, 90.0, 90.0, 90.0]}, "face": "An ideal cut, bare and relaxed, with no search for a reconstruction.", "method": "Plane-wave PAW DFT, in a periodic slab of 77 atoms, 9.1 Å thick, with its lowest layers held, about 15 Å of vacuum and a dipole correction, at the perfect crystal's lattice at 0 K, with no spin–orbit coupling or zero-point energy. The learned potential PET-MAD proposed the starting structures, and gives none of the values. Structures and vibrations are r²SCAN's, without spin, with 0.25 eV of Gaussian smearing and k-points about 0.26 Å⁻¹ apart. Energies are single points on an interpolated mesh that is twice as fine, extrapolated from 0.15 eV of smearing to none, each with a search for lower electronic and magnetic states at 0.27 Å⁻¹. PBEsol and RPBE take those structures, scaled to their own volumes of the crystal. The smooth cutoff's middle is 360 eV in r²SCAN and 360 eV in the others.", "lab_check": "This method missed its lab check. The main method differed from 11 measured barriers of a metal's own adatom, on faces of Al, Cu, Ir, Rh and W, by 22% on average (9 too high), and gave no value for 1 more. Our limit for passing is 20%. Vacancies, formation energies and compounds' faces are unchecked.", "our_tests": "In r²SCAN, on pure metals, larger slabs moved 47 defects' easiest barriers on average by 5% of their mean size (0.29 eV at most, and 8 by over 10%), their formation energies by 10% (0.22 eV, and 22), and 39 activation energies by 4% (0.28 eV, and 7). Denser k-points moved barriers and activation energies by under 1% on average, and δD's prefactor by up to twofold. Compounds' faces weren't tested so. A search can miss a lower form or route. ", "about": "As this defect travels it carries 1 Al atom with it. A migration barrier is the highest saddle of the lowest route found on which the defect advances without end, over the lowest form that has the same atoms, which needn't lie on that route. How much it carries depends on its number too, so the activation energy adds its formation energy, with atoms taken from or given to the bulk. δD is its number per area in equilibrium, with its vibrations' entropy, times its diffusion coefficient and an atom's volume, on a terrace with no steps or thermal expansion. Neither δD nor the activation energy is given where it forms for under 0.15 eV in this slab, since a face with so cheap a defect wouldn't stay as it was cut. Rates are from classical harmonic transition-state theory, with the forms in equilibrium with each other, and are poor for barriers under about 0.15 eV. All methods use r²SCAN's vibrations of all the free atoms, in which any mode under 0.8 THz counts as that, but for a saddle's unstable one. Diffusion is that of a walk on the listed hops. A hop with no prefactor of its own takes that of r²SCAN's limiting one, and a form with no vibrations of its own takes the entropy of r²SCAN's lowest. The walk's count of parallel paths can be threefold off. The temperatures stand for a working chip, an accelerated test and the hottest step in making its wiring, at zero pressure. The current's force isn't calculated here. Lengths are in Å, volumes in Å³, charges in e and moments in μB. Bader charges are rough, and are left out where the program found their basins unstable.", "search": {"about": "The potential tried the extra atom's hops, alone and in exchange with a neighbour. The defect could have at most two further misplaced atoms or empty sites, within about 5 Å, and no deeper than 1.6 Å. That width left out its displaced neighbours. A second search, from another seed, went on from the first. It sought no saddle over 7 eV. r²SCAN screened the likely hops by single points, and refined the lowest routes by climbing-image elastic bands.", "on the potential": {"forms": 4, "elastic bands": 46}, "in r²SCAN": {"single points": 19, "relaxations": 3, "elastic bands": 4}}, "formation energy of its lowest form, eV": {"r²SCAN": 0.3, "PBEsol": 0.26, "RPBE": 0.21, "spread": "0.09 eV, or 34% of their mean size"}, "supercell": [[9.8868, 6.1565, 0.0], [-9.8868, 6.1565, 0.0], [0.0, 0.0, 24.0]], "top layers of the clean face, in r²SCAN": {"Al": {}}, "forms, with energies over each method's lowest": [{"form": 1, "energy, eV": {"r²SCAN": 0.0, "PBEsol": 0.0, "RPBE": 0.0}, "in r²SCAN": {"parts": [{"part": "Al adatom", "height over the top": 0.81, "straight beneath": "no atom", "neighbours": {"Al": "2 at 2.71, 1 at 2.73, 2 at 2.77"}}], "structure": {"elements, in order": "Al78", "positions": [[4.2372, 4.2124, 6.5], [-4.2372, 8.1007, 7.4165], [5.6496, 5.8325, 8.333], [4.2372, 3.5643, 9.2495], [-4.2372, 7.4526, 10.166], [-2.8248, 10.3689, 6.5], [-1.4124, 8.1007, 7.4165], [8.4744, 5.8325, 8.333], [-2.8248, 9.7208, 9.2495], [-1.4124, 7.4526, 10.166], [0.0, 10.3689, 6.5], [1.4124, 8.1007, 7.4165], [-8.4744, 5.8325, 8.333], [0.0, 9.7208, 9.2495], [1.4124, 7.4526, 10.166], [1.4124, 4.2124, 6.5], [2.8248, 1.9442, 7.4165], [2.8248, 5.8325, 8.333], [1.4124, 3.5643, 9.2495], [-7.062, 7.4526, 10.166], [2.8248, 10.3689, 6.5], [4.2372, 8.1007, 7.4165], [-5.6496, 5.8325, 8.333], [2.8248, 9.7208, 9.2495], [4.2372, 7.4526, 10.166], [-4.2372, 4.2124, 6.5], [-2.8248, 1.9442, 7.4165], [-2.8248, 5.8325, 8.333], [-4.2372, 3.5643, 9.2495], [7.062, 7.4526, 10.166], [-1.4124, 4.2124, 6.5], [0.0, 1.9442, 7.4165], [0.0, 5.8325, 8.333], [-1.4124, 3.5643, 9.2495], [0.0, 1.2961, 10.166], [5.6563, 5.1644, 11.0727], [4.2406, 2.8974, 12.0206], [-4.2529, 6.7731, 12.8996], [5.6951, 4.5123, 13.8567], [-5.6269, 8.4959, 14.8175], [-7.0623, 6.2268, 15.6032], [-1.4019, 11.3215, 11.0896], [-2.8216, 9.0531, 11.9941], [-1.4327, 6.7691, 12.8816], [-1.3864, 10.6533, 13.9023], [-2.8258, 8.4384, 14.714], [-4.2454, 6.2236, 15.5953], [1.4214, 11.3199, 11.1082], [-0.0021, 9.0544, 12.0124], [1.3915, 6.7562, 12.8948], [1.4253, 10.6233, 13.9529], [-0.0102, 8.4091, 14.7417], [-1.4553, 6.2106, 15.5808], [2.8248, 5.17, 11.0628], [1.4089, 2.8973, 12.0204], [-7.0621, 6.801, 12.9342], [2.8244, 4.5465, 13.795], [1.3892, 2.3389, 14.8165], [0.0078, 0.0671, 15.5953], [-5.6587, 5.1633, 11.1084], [2.8248, 9.0361, 12.0396], [4.2582, 6.7561, 12.8949], [-5.663, 4.4668, 13.9529], [2.8246, 8.3281, 14.7849], [1.3338, 6.1311, 15.6426], [-2.8354, 5.165, 11.0897], [-4.2352, 2.8977, 12.0125], [7.0823, 6.769, 12.8816], [-2.8514, 4.4968, 13.9024], [5.6594, 8.4088, 14.7419], [4.3153, 6.1308, 15.6432], [-0.0067, 5.1644, 11.0726], [-1.4159, 2.8965, 11.9941], [0.0155, 0.6165, 12.8995], [-0.0463, 4.5121, 13.8563], [-1.4118, 2.2818, 14.7141], [7.1046, 6.2105, 15.5809], [2.8234, 4.0288, 16.4717]]}}}, {"form": 2, "energy, eV": {"r²SCAN": 0.34, "PBEsol": 0.38, "RPBE": 0.3}, "in r²SCAN": {"parts": [{"part": "Al vacancy", "site's depth under the top": 0.0}, {"part": "Al adatom", "height over the top": 0.75, "straight beneath": "no atom", "neighbours": {"Al": "1 at 2.66, 2 at 2.70, 1 at 2.75, 1 at 2.77"}}, {"part": "Al adatom", "height over the top": 0.75, "straight beneath": "no atom", "neighbours": {"Al": "1 at 2.66, 2 at 2.70, 1 at 2.75, 1 at 2.77"}}], "the parts' distances from each other": [2.67, 2.67, 2.66]}}, {"form": 3, "energy, eV": {"r²SCAN": 0.7, "PBEsol": 0.7, "RPBE": 0.55}, "in r²SCAN": {"parts": [{"part": "Al adatom", "height over the top": 1.61, "straight beneath": "no atom", "neighbours": {"Al": "2 at 2.60, 1 at 2.69"}}]}}], "hops, with energies likewise": [{"hop": 1, "from form": 1, "to form": 2, "moves": ["Al goes 2.54 Å, from Al's site to off the sites"], "saddle, eV": {"r²SCAN": 0.46, "PBEsol": 0.45, "RPBE": 0.39}, "r²SCAN Vineyard prefactor from form 1, THz": 3.9}, {"hop": 2, "from form": 1, "to form": 1, "moves": ["Al goes 2.82 Å"], "saddle, eV": {"r²SCAN": 0.47, "PBEsol": 0.43, "RPBE": 0.41}, "r²SCAN Vineyard prefactor from form 1, THz": 5.1}, {"hop": 3, "from form": 1, "to form": 3, "moves": ["Al goes 3.19 Å"], "saddle, eV": {"r²SCAN": 0.78, "PBEsol": 0.76, "RPBE": 0.68}, "r²SCAN Vineyard prefactor from form 1, THz": 6.3}, {"hop": 4, "from form": 3, "to form": 1, "moves": ["Al goes 3.5 Å"], "saddle, eV": {"r²SCAN": 0.77, "PBEsol": 0.78, "RPBE": 0.59}, "r²SCAN Vineyard prefactor from form 1, THz": 4.8}], "directions": {"along [-110]": {"the hops in one period of r²SCAN's route, each in some orientation and sense": [1, 1], "limiting hop": {"r²SCAN": 1, "PBEsol": 2, "RPBE": 1}, "migration barrier, eV": {"r²SCAN": 0.46, "PBEsol": 0.43, "RPBE": 0.39, "spread": "0.07 eV, or 16% of their mean size"}, "activation energy, with its formation, eV": {"r²SCAN": 0.75, "PBEsol": 0.69, "RPBE": 0.6, "spread": "0.15 eV, or 23% of their mean size"}, "rates": {"r²SCAN unstable mode, i THz": 1.6, "r²SCAN Vineyard prefactor from form 1, in the fixed cell, THz": 3.9, "prefactor in a method with another limiting hop or lowest form, from r²SCAN's vibrations of those, as used, THz": {"PBEsol": 5.1}, "log10 of the passages over one such saddle each way, per second, over the number of defects in the lowest form": {"100 °C": {"r²SCAN": 6.4, "PBEsol": 6.9, "RPBE": 7.3, "spread": 0.9}, "300 °C": {"r²SCAN": 8.6, "PBEsol": 8.9, "RPBE": 9.2, "spread": 0.6}, "400 °C": {"r²SCAN": 9.2, "PBEsol": 9.5, "RPBE": 9.7, "spread": 0.5}}}, "log10 of the defect's own diffusion coefficient at 300 °C, in cm²/s": {"r²SCAN": -6.3, "PBEsol": -6.1, "RPBE": -5.8}, "log10 of δD, in cm³/s": {"100 °C": {"r²SCAN": -20.3, "PBEsol": -19.4, "RPBE": -18.3, "spread": 2.0}, "300 °C": {"r²SCAN": -16.7, "PBEsol": -16.1, "RPBE": -15.4, "spread": 1.3}, "400 °C": {"r²SCAN": -15.7, "PBEsol": -15.2, "RPBE": -14.6, "spread": 1.1}}, "limiting saddle, in r²SCAN": {"moving atoms": [{"element": "Al", "off the straight line": 0.19, "neighbours": {"Al": "1 at 2.57, 1 at 2.61, 1 at 2.66, 1 at 2.85, 1 at 2.98"}}], "structure": {"elements, in order": "Al78", "positions": [[4.2372, 4.2124, 6.5], [-4.2372, 8.1007, 7.4165], [5.6496, 5.8325, 8.333], [4.2372, 3.5643, 9.2495], [-4.2372, 7.4526, 10.166], [-2.8248, 10.3689, 6.5], [-1.4124, 8.1007, 7.4165], [8.4744, 5.8325, 8.333], [-2.8248, 9.7208, 9.2495], [-1.4124, 7.4526, 10.166], [0.0, 10.3689, 6.5], [1.4124, 8.1007, 7.4165], [-8.4744, 5.8325, 8.333], [0.0, 9.7208, 9.2495], [1.4124, 7.4526, 10.166], [1.4124, 4.2124, 6.5], [2.8248, 1.9442, 7.4165], [2.8248, 5.8325, 8.333], [1.4124, 3.5643, 9.2495], [-7.062, 7.4526, 10.166], [2.8248, 10.3689, 6.5], [4.2372, 8.1007, 7.4165], [-5.6496, 5.8325, 8.333], [2.8248, 9.7208, 9.2495], [4.2372, 7.4526, 10.166], [-4.2372, 4.2124, 6.5], [-2.8248, 1.9442, 7.4165], [-2.8248, 5.8325, 8.333], [-4.2372, 3.5643, 9.2495], [7.062, 7.4526, 10.166], [-1.4124, 4.2124, 6.5], [0.0, 1.9442, 7.4165], [0.0, 5.8325, 8.333], [-1.4124, 3.5643, 9.2495], [0.0, 1.2961, 10.166], [5.6542, 5.1742, 11.0241], [4.2181, 2.8878, 12.0194], [-4.2478, 6.7886, 12.9153], [5.7377, 4.5162, 13.6635], [-5.6319, 8.5288, 14.8331], [-7.0459, 6.2236, 15.6078], [-1.4001, 11.3227, 11.0874], [-2.8088, 9.03, 11.9742], [-1.4325, 6.7666, 12.8844], [-1.3575, 10.6593, 13.8666], [-2.8335, 8.4776, 14.7351], [-4.2475, 6.2493, 15.601], [1.4245, 11.3185, 11.1083], [0.0049, 9.0453, 12.0039], [1.4008, 6.7474, 12.9038], [1.4438, 10.6132, 13.9466], [-0.0254, 8.4233, 14.7303], [-1.4677, 6.2359, 15.5756], [2.8232, 5.1641, 11.0672], [1.4192, 2.9177, 12.0394], [-7.0599, 6.7977, 12.9399], [2.8834, 4.5926, 13.8972], [1.3897, 2.3026, 14.8034], [0.0119, 0.0486, 15.5822], [-5.6506, 5.1728, 11.1025], [2.8258, 9.0393, 12.0266], [4.2557, 6.7577, 12.8996], [-5.6486, 4.4944, 13.9412], [2.8302, 8.3218, 14.7471], [1.2955, 6.1874, 15.6604], [-2.8307, 5.1644, 11.0993], [-4.2304, 2.902, 12.0115], [7.085, 6.7853, 12.8769], [-2.8492, 4.4819, 13.9271], [5.642, 8.3645, 14.7236], [4.8754, 4.845, 16.0996], [-0.0008, 5.1663, 11.0862], [-1.4077, 2.9086, 11.999], [0.0196, 0.6209, 12.8871], [-0.0373, 4.5143, 13.8834], [-1.4102, 2.2751, 14.7314], [7.1324, 6.1604, 15.584], [2.5047, 3.9704, 16.5601]]}}}, "across [-110]": {"the hops in one period of r²SCAN's route, each in some orientation and sense": [3, 4], "limiting hop": {"r²SCAN": 3, "PBEsol": 4, "RPBE": 3}, "migration barrier, eV": {"r²SCAN": 0.78, "PBEsol": 0.78, "RPBE": 0.68, "spread": "0.10 eV, or 14% of their mean size"}, "activation energy, with its formation, eV": {"r²SCAN": 1.08, "PBEsol": 1.04, "RPBE": 0.89, "spread": "0.19 eV, or 19% of their mean size"}, "rates": {"r²SCAN unstable mode, i THz": 1.5, "r²SCAN Vineyard prefactor from form 1, in the fixed cell, THz": 6.3, "prefactor in a method with another limiting hop or lowest form, from r²SCAN's vibrations of those, as used, THz": {"PBEsol": 4.8}, "log10 of the passages over one such saddle each way, per second, over the number of defects in the lowest form": {"100 °C": {"r²SCAN": 2.3, "PBEsol": 2.2, "RPBE": 3.7, "spread": 1.5}, "300 °C": {"r²SCAN": 5.9, "PBEsol": 5.8, "RPBE": 6.8, "spread": 1.0}, "400 °C": {"r²SCAN": 7.0, "PBEsol": 6.9, "RPBE": 7.7, "spread": 0.8}}}, "log10 of the defect's own diffusion coefficient at 300 °C, in cm²/s": {"r²SCAN": -8.6, "PBEsol": -8.7, "RPBE": -7.4}, "log10 of δD, in cm³/s": {"100 °C": {"r²SCAN": -24.0, "PBEsol": -23.6, "RPBE": -21.1, "spread": 2.9}, "300 °C": {"r²SCAN": -19.0, "PBEsol": -18.7, "RPBE": -17.0, "spread": 2.0}, "400 °C": {"r²SCAN": -17.6, "PBEsol": -17.4, "RPBE": -15.9, "spread": 1.7}}, "limiting saddle, in r²SCAN": {"moving atoms": [{"element": "Al", "off the straight line": 0.47, "neighbours": {"Al": "1 at 2.61, 1 at 2.62, 1 at 2.88, 1 at 3.20"}}], "structure": {"elements, in order": "Al78", "positions": [[4.2372, 4.2124, 6.5], [-4.2372, 8.1007, 7.4165], [5.6496, 5.8325, 8.333], [4.2372, 3.5643, 9.2495], [-4.2372, 7.4526, 10.166], [-2.8248, 10.3689, 6.5], [-1.4124, 8.1007, 7.4165], [8.4744, 5.8325, 8.333], [-2.8248, 9.7208, 9.2495], [-1.4124, 7.4526, 10.166], [0.0, 10.3689, 6.5], [1.4124, 8.1007, 7.4165], [-8.4744, 5.8325, 8.333], [0.0, 9.7208, 9.2495], [1.4124, 7.4526, 10.166], [1.4124, 4.2124, 6.5], [2.8248, 1.9442, 7.4165], [2.8248, 5.8325, 8.333], [1.4124, 3.5643, 9.2495], [-7.062, 7.4526, 10.166], [2.8248, 10.3689, 6.5], [4.2372, 8.1007, 7.4165], [-5.6496, 5.8325, 8.333], [2.8248, 9.7208, 9.2495], [4.2372, 7.4526, 10.166], [-4.2372, 4.2124, 6.5], [-2.8248, 1.9442, 7.4165], [-2.8248, 5.8325, 8.333], [-4.2372, 3.5643, 9.2495], [7.062, 7.4526, 10.166], [-1.4124, 4.2124, 6.5], [0.0, 1.9442, 7.4165], [0.0, 5.8325, 8.333], [-1.4124, 3.5643, 9.2495], [0.0, 1.2961, 10.166], [5.6478, 5.1568, 11.102], [4.2385, 2.8982, 12.0372], [-4.2348, 6.783, 12.8941], [5.6459, 4.4962, 13.9431], [-5.6701, 8.4113, 14.8266], [-6.9538, 6.0358, 15.5818], [-1.4227, 11.3136, 11.0945], [-2.826, 9.0669, 12.0171], [-1.415, 6.791, 12.8865], [-1.416, 10.677, 13.9567], [-2.8274, 8.4292, 14.7355], [-4.1522, 6.1641, 15.5752], [1.4042, 11.3126, 11.0914], [-0.0093, 9.0626, 12.0088], [1.4158, 6.7863, 12.8904], [1.389, 10.6655, 13.9245], [-0.0012, 8.4333, 14.7272], [-1.3858, 6.2144, 15.5879], [2.8309, 5.1672, 11.0889], [1.4159, 2.9077, 11.9648], [-7.0572, 6.7577, 12.8798], [2.8319, 4.5311, 13.8882], [1.3189, 2.3212, 14.5897], [0.0542, 0.165, 15.6646], [-5.6438, 5.1603, 11.0875], [2.8191, 9.0521, 12.0154], [4.2417, 6.7719, 12.8973], [-5.6129, 4.4778, 13.8747], [2.824, 8.4436, 14.7431], [1.4179, 6.2197, 15.5961], [-2.8257, 5.1695, 11.0775], [-4.2349, 2.8846, 11.9883], [7.0543, 6.759, 12.895], [-2.8124, 4.5051, 13.858], [5.6495, 8.4285, 14.7224], [4.2399, 6.2264, 15.6077], [-0.0007, 5.1731, 11.0844], [-1.4186, 2.8948, 11.9819], [-0.0285, 0.6032, 12.8914], [-0.0239, 4.545, 13.8575], [-1.4516, 2.2963, 14.695], [7.0796, 6.245, 15.6156], [2.314, 2.0074, 16.9771]]}}}}, "repeated in a wider and thicker slab of 135 sites, with no vibrations": {"formation energy, eV": {"r²SCAN": 0.19, "PBEsol": 0.16, "RPBE": 0.11}, "migration barrier, eV": {"along [-110]": {"r²SCAN": 0.44, "PBEsol": 0.43, "RPBE": 0.38}, "across [-110]": {"r²SCAN": 0.87, "PBEsol": 0.81, "RPBE": 0.72}}, "notes": ["The potential's search left paths untried or unsettled that might be lower across [-110]."]}, "for reference, copper's adatom on (111), calculated alike": {"migration barrier, eV": {"r²SCAN": 0.05, "PBEsol": 0.05, "RPBE": 0.05}, "activation energy, with its formation, eV": {"r²SCAN": 0.94, "PBEsol": 0.99, "RPBE": 0.75}}, "run_times": ["r²SCAN relaxation of the crystal, and its stresses in each functional, in the DFT code (1 atoms): 11 s on 16 vCPUs (AMD EPYC).", "r²SCAN relaxation of the clean face in the DFT code, 2 runs (11 to 15 atoms): 8 to 12 s each on 16 vCPUs (AMD EPYC).", "r²SCAN relaxation, 8 runs (77 to 136 atoms): 7 to 17 s each on one H100.", "r²SCAN single point, with a search for lower electronic states, in the DFT code, 17 runs (77 to 136 atoms): 11 to 26 s each on one H100.", "PBEsol single point, with a search for lower electronic states, in the DFT code, 17 runs (77 to 136 atoms): 10 to 25 s each on one H100.", "RPBE single point, with a search for lower electronic states, in the DFT code, 17 runs (77 to 136 atoms): 10 to 26 s each on one H100.", "r²SCAN vibrations in the DFT code (77 atoms): 29 s on one H100.", "search for forms and paths on a learned potential, 3 runs (78 to 136 atoms): 670 to 1,316 s each on 16 vCPUs (AMD EPYC).", "r²SCAN single points on proposed structures in the DFT code, 8 runs (78 to 136 atoms): 7 to 18 s each on one H100.", "r²SCAN climbing-image elastic band in the DFT code, 10 runs (78 to 136 atoms): 14 to 27 s each on one H100.", "r²SCAN vibrations, for some of the atoms, in the DFT code, 12 runs (78 atoms): 32 to 52 s each on one H100."]}